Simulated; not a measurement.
{"formula": "Ca2MgAg4Ga3", "space_group": "P-4m2", "property": "optical response and colour of a metal", "method": {"name": "r²SCAN", "program": "dft", "known_error": "In our tests on 21 metals, its reflectance near 633 nm missed the measured one by 4 percentage points in the median, but by 19 to 28 in copper, TiN and AuAl₂, and in an earlier test by 38 in VN."}, "notes": ["The spectrum is that of independent particles, without local fields or spin–orbit coupling. The free electrons' damping isn't calculated, but taken as 0.1 eV. The transitions between bands are smeared by 0.1 eV, and their lifetimes, which would smooth peaks and dips, are left out.", "A reflectance is a flat surface's at normal incidence, and the colour is that of its mirror reflection in daylight. They and ε are means over polarisations. The film is free-standing and has that mean ε, and the sunlight is AM1.5G. The sphere is far smaller than the wavelength, and a value for a range is a mean over photon energy.", "r²SCAN puts the filled d bands of Ag too high, so any transitions from them begin too low, in a true metal by some tenths of an eV.", "The lowest plasmon is taken as the first energy at which ε₁ rises through zero with an ε₂ under 2, or under 5 if that zero is sharp. The strongest peak of energy loss can lie far higher. Over 8 eV ε₁ often grazes zero, so the plasmon can be many eV wide, and another zero could have counted. Its energy hasn't been tested against measurement."], "structure": {"cell": {"a": 4.279, "c": 11.49}, "sites": [["Ca", "2g", 0, 0.5, 0.2633], ["Mg", "1a", 0, 0, 0], ["Ag", "1c", 0.5, 0.5, 0.5], ["Ag", "1d", 0, 0, 0.5], ["Ag", "2g", 0, 0.5, 0.8548], ["Ga", "1b", 0.5, 0.5, 0], ["Ga", "2g", 0, 0.5, 0.6334]], "relaxed_in": "r²SCAN", "starting_structure": "a calculated one from the Alexandria database"}, "values": {"unscreened_plasma_energy_of_free_electrons_eV": 5.82, "least_unscreened_plasma_energy_over_polarisations_eV": 5.37, "polarisation_of_plasmon_and_onset": "across c", "lowest_plasmon_eV": 10.91, "interband_onset_eV": null, "reflectance_percent": {"450 nm": 57, "550 nm": 78, "633 nm": 80, "650 nm": 80}, "permittivity_at_633_nm": {"ε1": -16, "ε2": 8.9}, "interband_ε2": {"0.5 eV": 84, "0.75 eV": 37, "1 eV": 24, "1.25 eV": 18, "1.5 eV": 18, "2 eV": 7.8, "3 eV": 5.7, "5 eV": 4.2}, "plasmonic_quality_−ε1/ε2_at_633_nm": 1.8, "colour_CIELAB": {"L*": 90, "a*": -4, "b*": 16, "C*": 16}, "sunlight_absorbed_by_an_opaque_piece_percent": 23, "daylight_through_a_10_nm_film_percent": 43, "width_of_hyperbolic_range_eV": 0.0, "absorption_of_a_small_sphere_in_water_um2_per_um3": {"400 to 700 nm": 32, "700 to 1350 nm": 3.2}, "mean_interband_ε2_from_800_to_2500_nm": 30}, "ground_state": {"method": "r²SCAN", "program": "dft", "energy_above_hull_meV_per_atom": 88, "magnetic_order": "none"}, "notes_on_the_results": {"notes": ["The free electrons' plasma energy is 5.82 eV (6.0 across c and 5.4 along c). The plasmon is given for light polarised across c, where the crystal conducts best. With the transitions between bands, the lowest plasmon lies at 10.91 eV, where that polarisation's ε₁ rises through zero and ε₂, with the free electrons' part, is 0.91.", "Up to 8 eV, the mean ε₂ of the transitions between bands has local peaks of 6.0 at 3.2 eV and 4.9 at 5.5 eV. For light polarised across c, the ε₂ of the transitions between bands is already over 1 at 0.3 eV, the lowest energy that is looked at, so no onset is given. A clear window, in which it stays under 1 just above the plasmon, is looked for only where the plasmon lies under 5 eV.", "At 633 nm, depending on the polarisation, it reflects 77% across c and 86% along c, a contrast of 9 points.", "The absorption of a small sphere of it in water has no strong, clear peak between 0.5 and 5 eV, but rises to 89 μm² per μm³ by 5 eV. The sphere's plasmon needs ε₁ near −3.5 and a small ε₂."]}, "run_times": {"this_property": ["r²SCAN single point with independent-particle optics (10 atoms, 294 k-points, 147-point k-mesh for the optics, 148 bands, k·p interpolation between the k-points): 84 s on 4 vCPUs (AMD EPYC)."]}}